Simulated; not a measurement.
{"formula": "C14H4N4F6", "space_group": "P-1", "property": "refractive index and optical absorption", "method": {"name": "r²SCAN+rVV10 by independent particles, moved to HSE06's gap, without excitons, local fields, phonons or spin–orbit coupling", "program": "dft", "known_error": "In our tests on three crystals of molecules or rare-gas atoms the refractive index was 6 to 9% too high, partly because their relaxed cells are denser than the measured ones."}, "notes": ["Local fields, which are strong in a molecule or a molecular ion, would lower the index most along its bonds, and can halve the birefringence.", "The onsets rest on HSE06's gap, which is too narrow in such crystals, and leave out excitons, which lower a real edge and so take back much of that error, or reverse it. In our two tests, that gap lay 0.3 and 0.4 eV above the measured edge of absorption.", "Coordinates of k are in the reciprocal axes of the conventional cell.", "The remaining notes are on the crystal's structure and ground state.", "In a crystal of molecules, the gap in r²SCAN+rVV10 was typically 35 to 45% narrower than by G₀W₀ in our tests."], "values": {"refractive_index_at_long_wavelengths": 1.84, "electronic_permittivity": 3.38, "refractive_index_at_589_nm": 1.92, "refractive_index_at_589_nm_by_polarisation": {"at 46° from a": 1.48, "at 39° from b": 1.98, "at 31° from c": 2.24}, "birefringence_at_long_wavelengths": 0.631, "birefringence_at_589_nm": 0.755, "abbe_number": 12, "onset_of_direct_absorption_at_1_per_μm_eV": 3.75, "onset_above_band_gap_eV": 0.38, "onset_of_direct_absorption_at_10_per_μm_eV": 3.87, "direct_absorption_at_589_nm_per_μm": 0, "efficiency_of_an_ideal_solar_cell_0.5_μm_thick_by_direct_absorption_percent": 0.9}, "structure": {"cell": {"a": 4.58, "b": 8.364, "c": 8.471, "alpha": 105.83, "beta": 103.53, "gamma": 99.4}, "sites": [["C", "2i", 0.0067, 0.2089, 0.4612], ["C", "2i", 0.0465, 0.0425, 0.4462], ["C", "2i", 0.1358, 0.7121, 0.4146], ["C", "2i", 0.1848, 0.9643, 0.3231], ["C", "2i", 0.2301, 0.7963, 0.3115], ["C", "2i", 0.2243, 0.2032, 0.2463], ["C", "2i", 0.3252, 0.3037, 0.1351], ["H", "2i", 0.1627, 0.5835, 0.4047], ["H", "2i", 0.3387, 0.7381, 0.2174], ["N", "2i", 0.1013, 0.2902, 0.3592], ["N", "2i", 0.2737, 0.0473, 0.2204], ["F", "2i", 0.0922, 0.3628, 0.0609], ["F", "2i", 0.4224, 0.2114, 0.012], ["F", "2i", 0.4428, 0.5573, 0.7678]], "relaxed_in": "r²SCAN+rVV10", "starting_structure": "a measured one from the Crystallography Open Database"}, "ground_state": {"method": "r²SCAN+rVV10", "program": "dft", "energy_above_hull_meV_per_atom": 226, "magnetic_order": "none"}, "notes_on_the_results": {"notes": ["Every transition is moved up by 1.08 eV, which makes the least direct gap 3.40 eV, as in HSE06. The band gap in HSE06 is 3.38 eV, and without phonons nothing is absorbed between the two.", "The transition across r²SCAN+rVV10's least direct gap, at the zone-boundary point k = (−0.5, 0.5, 0.5), is weak: its Kane energy 2|p|²/m is 0.01 eV, as a mean over polarisations. The first transition at that point whose mean Kane energy is 1 eV or more lies 0.48 eV higher.", "Direct absorption that is under 1 per μm, but can still matter in a thick piece, begins at the least direct gap of 3.40 eV.", "Some polarisation reaches 1 per μm at 3.43 eV, and each has done so by 4.06 eV. But they don't all reach it at once until 4.23 eV.", "Up to 10 eV, the mean ε₂, smoothed by 0.1 eV, has 5 peaks, of which the lowest in energy and the most prominent are 7.9 at 4.2 eV, 5.6 at 5.6 eV, 2.7 at 6.7 eV and 1.9 at 8.2 eV."]}, "run_times": {"this_property": ["HSE06 single point with band energies (28 atoms, 40 k-points, bands at 5 k-points): 26 s on 16 vCPUs (AMD EPYC).", "r²SCAN+rVV10 single point with independent-particle optics (28 atoms, 72 k-points, 36-point k-mesh for the optics, 132 bands, k·p interpolation between the k-points): 28 s on 16 vCPUs (AMD EPYC).", "r²SCAN+rVV10 single point with independent-particle optics (28 atoms, 72 k-points, 1 k-point for the optics, 38 empty bands): 18 s on 16 vCPUs (AMD EPYC).", "Together these used 19 vCPU-minutes."]}}